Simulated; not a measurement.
{"formula": "InGa3Sb4", "space_group": "P-43m", "property": "barrier to an ion's migration", "of": {"ion": "In", "charge": 3, "mechanism": "interstitial", "path": "the easiest"}, "method": {"name": "r²SCAN+rVV10 in a supercell, on paths from nudged elastic bands in the learned potential PET-MAD", "program": "Our DFT code, with UPET 0.3.1 and ASE 3.30 for the paths", "known_error": "For insulators' own interstitials we have compared only four barriers with measurements, and plain r²SCAN was 0.2 to 0.4 eV too low for F in three fluorites, and 0.06 for Ag in AgBr."}, "notes": ["The barrier is the least energy, above the lowest form of one isolated interstitial, at which the hops that were found join into an endless path. The energy to make the interstitial, its binding to other defects, and zero-point motion are left out.", "The potential's own values and the hops' lengths come from structures that the learned potential PET-MAD relaxed and DFT didn't. The potential was trained on r²SCAN, and has no notion of charge.", "DFT starts each form from the potential's structure, and can relax it into another, so two forms with one energy in DFT may have become the same.", "The search follows a limited number of forms and hops, and can miss a lower path.", "Fixed settings of the search for hops, unless a run says otherwise: BFGS relaxes the defect's forms to 0.015 eV/Å or for 150 steps, whichever comes first. A band starts with 5 to 9 images between its ends, and has springs of 1 eV/Å² and the improved tangent. FIRE moves it to 0.3 eV/Å or for 25 steps, and then, with its top image climbing and looser limits for the others, to 0.04 eV/Å or for 80 steps. A band that passes a resting place is split there. A top image that hasn't settled is then moved on its own, by BFGS. A hop is given up if its ends relax to other places, if over 0.12 eV/Å is left on its top image, or if an atom jumps over 2.2 Å between images. In a larger cell BFGS relaxes each form and saddle to 0.01 eV/Å or for 110 steps, with a saddle kept from moving along its band. Any band still running 120 minutes into the search is stopped, and so is any relaxation at 180 minutes.", "Fixed settings of DFT's correction of a hop: it takes up to 10 quasi-Newton steps, which start from the potential's force constants and move no atom over 0.2 Å. They end once the next is predicted to change the energy by under 0.02 eV, or 0.06 after the last that is allowed, and that change is added. A saddle whose first forces reach 0.15 eV/Å (rms) is also tested by a step off it, if any step is left.", "The values leave out spin–orbit coupling.", "The remaining notes are on the crystal's structure and ground state.", "With spin–orbit coupling a gap in r²SCAN+rVV10 is usually too narrow, so it needn't be nearer the real one than the gap without."], "caution": "Some of these results are doubtful; see the notes after them.", "values": {"barrier_eV": 0.64, "path_crosses_the_crystal": "in all three directions", "hops_calculated_in_DFT": [{"between": "form A and form B", "length_Å": 2.68, "direction": "along ⟨111⟩", "saddle_above_the_lowest_form_eV": 0.64}, {"between": "form A and form A", "atoms_move_by_Å": [2.68, 2.68], "saddle_above_the_lowest_form_eV": 0.77}, {"between": "form A and form C", "length_Å": 2.7, "direction": "along ⟨111⟩", "saddle_above_the_lowest_form_eV": 0.82}], "energy_above_the_lowest_form_eV": {"form A": 0.0, "form B": 0.02}, "neighbours_of_the_moving_ion": {"at_the_limiting_saddle": "3 Sb at 2.82 Å, 2 Ga at 2.82 Å and 1 In at 2.90 Å", "nearest_other_atom_there": "Ga at 3.97 Å", "nearest_Sb_there_had_they_not_moved": "2.55 to 2.63 Å"}, "by_the_learned_potential_alone": {"barrier_without_size_correction_eV": 0.95, "energies_along_the_limiting_hop_without_size_correction_eV": [0.0, 0.19, 0.73, 0.95, 0.75, 0.32, 0.17], "limiting_hop_bows_by_Å": 0.0}}, "structure": {"cell": {"a": 6.211}, "sites": [["In", "1a", 0, 0, 0], ["Ga", "3c", 0, 0.5, 0.5], ["Sb", "4e", 0.2583, 0.2583, 0.2583]], "relaxed_in": "r²SCAN+rVV10", "starting_structure": "an ordered model of a disordered alloy, made by putting other elements into a structure from the Materials Project or the Crystallography Open Database and relaxing it with the learned potential PET-OMat"}, "ground_state": {"method": "r²SCAN+rVV10", "program": "our DFT code", "energy_above_hull_meV_per_atom": 14, "magnetic_order": "none"}, "repeats": [{"of": "a search for hops corrected by DFT", "report": ["Barrier for interstitial In, with the same supercell, interstitial and saddle calculated again in VASP: 0.65 eV. For the interstitial, DFT's energy is that of a structure which the potential relaxed and DFT didn't, since DFT's forces on it were already small.", "Only the lowest interstitial and the limiting saddle were repeated. The hops, and any correction for the cell's size, come from structures that the potential relaxed and DFT didn't."]}], "notes_on_the_results": {"notes": ["The supercell has 64 atoms and repeats every 12.4 Å, with the crystal's lattice held. The interstitial is made by adding In³⁺, against a uniform background charge, so no polaron goes with it. The crystal's gap is too narrow to tell whether the interstitial keeps that charge, or passes some of it to the bands.", "As the potential relaxes it in this supercell, without DFT, the interstitial can rest in several forms. Form A is at (0.25, 0.25, 0.75), with 3 Ga at 2.84 Å and 1 In at 2.93 Å. Form B, which is 0.17 eV higher, is at (0.00, 0.00, 0.50), with 4 Sb at 2.89 Å, 4 Ga at 3.18 Å and 2 In at 3.19 Å. Form C, which is 0.56 eV higher, is at (0.50, 0.50, 0.50), with 4 Sb at 2.81 Å and 6 Ga at 3.19 Å.", "For the interstitial, DFT's energy is that of a structure which the potential relaxed and DFT didn't, since DFT's forces on it were already small.", "The barrier isn't corrected for the strain between the defect and its periodic copies, which is often worth 0.1 eV. The potential's correction, from a cell of 256 atoms (21.5 Å), wasn't applied, since the potential is too far from r²SCAN+rVV10 here.", "On the potential's interstitial and saddle, r²SCAN+rVV10 found forces of 0.09 eV/Å (rms). Relaxing the saddle in r²SCAN+rVV10 moved atoms by up to 0.09 Å. That took 1 step for the saddle.", "In the supercell the potential has 0.95 eV for the saddle that limits its own easiest path, and on the same structures, with no atom moved, a second potential, PET-OMat, has 1.00 eV.", "The remaining notes are on the crystal's structure and ground state.", "In r²SCAN+rVV10, a gap as narrow as this crystal's is often half the real one, or less."]}, "run_times": {"this_property": ["The learned potential PET-MAD, relaxations and nudged elastic bands for an interstitial's hops (65 atoms, at least 3 paths, minima and saddles relaxed again with 257 atoms): 62 s on 16 vCPUs (Intel Xeon).", "The learned potential PET-MAD, finite-difference Hessian to precondition DFT's steps, 5 runs (65 atoms): 71 to 74 s each on 4 vCPUs (AMD EPYC), summing to 6.0 min.", "Our DFT code, r²SCAN+rVV10 single point, 9 runs (65 atoms, 4 k-points, charged cell): 11 to 21 s each on 16 vCPUs (AMD EPYC), summing to 2.6 min.", "Together these used 82 vCPU-minutes."]}}